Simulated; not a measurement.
{"material": "monolayer PtS₂ on IrTe₂", "family": "contacts to monolayer semiconductors", "design": {"channel": "PtS2", "contact": "IrTe2", "face": null}, "system": "monolayer PtS₂ on IrTe₂", "channel": "PtS₂", "contact": "IrTe₂", "contact_structure": "1T", "contact_face": "(0001)", "method": "One unstrained sheet on a slab of the contact, relaxed in r²SCAN+rVV10 by our DFT code, with 0.1 eV of Gaussian smearing, from a structure that the learned potential PET-MAD had chosen and relaxed. The Fermi level and the electrostatic potential are from r²SCAN+rVV10 single points in our DFT code. The work of separation is from r²SCAN+rVV10 single points on the whole and its two parts, in our DFT code. The free sheet's HSE06 band edges, from our DFT code, with corrections for spin–orbit coupling and the k-mesh from r²SCAN+rVV10 in VASP 6.6.1 (our patched build), are placed by the electrostatic potential at the sheet's innermost atoms. The values are the cells' weighted mean. The contact's top face has distorted and its underside hasn't, so the change in the vacuum level is counted from that top face, with the sheet removed and the contact's atoms left in place. That face's work function is from a single point on each bare slab, in r²SCAN+rVV10 in our DFT code, and wasn't checked against experiment.", "check_against_measurements": {"summary": "Against published spectra of 18 monolayers on clean conductors (such as those of Bruix et al.), hole barriers were 0.20 eV off (root mean square, and 0.64 at worst), and the change from one channel to another 0.13 eV off, while three monolayer transistors' electron barriers (Xing et al. and Liu et al.) were 0.16 to 0.63 eV under the calculated ones. The change from one contact to another is much less sure: in those spectra it was 0.23 eV off, no better than predicting no change (0.20), and in devices, mostly of thicker flakes that were calculated as one sheet, it was 0.34 eV off against 0.42, a gain that rests on one laboratory's series, with only 5 of 14 large calculated changes measured at half their size or more. One more measured contact gave no result, as its relaxation didn't settle. A later comparison, with one spectrum each of MoSSe, WSSe, PtTe₂, phosphorene, arsenene and PbI₂ (such as that of Sakano et al.), was worse: their hole barriers were 0.38 eV off (0.73 for phosphorene), and a change of channel 0.41 eV, against 0.73 for predicting none. Beyond those, only the dichalcogenides of Mo and W, PtSe₂, InSe and GaSe were compared. The other properties, the metallic compounds and most of the other contacts weren't.", "properties": {"electron barrier": {"bar": "missed, with an error of 0.23 eV in a change of contact in spectra, against 0.20 for predicting no change, though it met the bar in devices and, over all the spectra, for a change of channel", "least_change_taken_as_resolved": "0.45 eV"}, "hole barrier": {"bar": "missed, with an error of 0.23 eV in a change of contact in spectra, against 0.20 for predicting no change, though it met the bar in devices and, over all the spectra, for a change of channel", "least_change_taken_as_resolved": "0.45 eV"}}, "failed": {"a barrier's change between two contacts, against spectra": "an error in a change of 0.23 eV, against a bar of 0.40 and 0.20 for predicting no change, though it beat that against devices"}}, "limits": "This is an ideal, clean and static contact to an undoped sheet, unlike a metal that is evaporated straight onto one. The free sheet's edges are moved rigidly, which leaves out the contact's screening of the gap and the mixing of their states. Barriers read from transistors can be far lower. Only pure Fe, Co and Ni have spin, and no charge density wave is looked for, though a contact's free top layer can relax into one. The sheet can shift one thin slab's work function by up to about 0.3 eV.", "definitions": "The electron barrier is the sheet's conduction edge less the Fermi level, and the hole barrier the Fermi level less its valence edge. The spacing is between the two facing planes of atoms. The work of separation parts the two without letting either relax.", "free_sheet": {"structure": "1T", "lattice_A": [3.523, 3.523], "ionisation_energy_eV": 6.964, "electron_affinity_eV": 4.313}, "values": {"electron_barrier_eV": 0.868, "hole_barrier_eV": 1.783, "work_function_of_slab_underside_eV": 5.127, "work_function_of_bare_top_face_eV": 4.996, "vacuum_level_change_on_adding_sheet_eV": 0.176, "rigid_work_of_separation_J_per_m2": 0.342, "spacing_between_outer_planes_A": 3.12}, "cells": [{"contact_thickness": "2 layers", "contact_strains": [0.0134, 0.0134], "area_A2": 96.75, "weight": 0.388, "values": {"electron_barrier_eV": 0.871, "hole_barrier_eV": 1.779, "work_function_of_slab_underside_eV": 5.092, "work_function_of_bare_top_face_eV": 4.988, "vacuum_level_change_on_adding_sheet_eV": 0.185, "rigid_work_of_separation_J_per_m2": 0.364, "spacing_between_outer_planes_A": 3.091}, "largest_force_eV_per_A": 0.012, "structure_from_learned_potential": {"cell_A": [[10.57, 0.0, 0.0], [-5.285, 9.154, 0.0], [0.0, 0.0, 27.516]], "symbols": ["Pt", "S", "S", "Pt", "S", "S", "Pt", "S", "S", "Pt", "S", "S", "Pt", "S", "S", "Pt", "S", "S", "Pt", "S", "S", "Pt", "S", "S", "Pt", "S", "S", "Te", "Te", "Te", "Te", "Te", "Te", "Te", "Ir", "Ir", "Ir", "Ir", "Ir", "Ir", "Ir", "Te", "Te", "Te", "Te", "Te", "Te", "Te", "Te", "Te", "Te", "Te", "Te", "Te", "Te", "Ir", "Ir", "Ir", "Ir", "Ir", "Ir", "Ir", "Te", "Te", "Te", "Te", "Te", "Te", "Te"], "positions_A": [[6.742, 1.618, 19.258], [6.737, 3.668, 20.503], [8.518, 2.613, 18.019], [4.969, 4.662, 19.249], [4.972, 6.698, 20.503], [6.727, 5.664, 17.983], [3.2, 7.704, 19.26], [3.213, 9.744, 20.516], [4.96, 8.713, 18.024], [10.269, 1.595, 19.26], [10.249, 3.634, 20.502], [12.031, 2.611, 18.007], [8.5, 4.658, 19.231], [8.499, 6.69, 20.482], [10.269, 5.673, 17.982], [6.738, 7.702, 19.234], [6.759, 9.726, 20.506], [8.493, 8.734, 17.985], [13.792, 1.603, 19.25], [13.781, 3.638, 20.509], [15.549, 2.634, 18.003], [12.016, 4.648, 19.25], [11.996, 6.679, 20.505], [13.766, 5.672, 18.008], [10.258, 7.708, 19.233], [10.271, 9.741, 20.502], [12.02, 8.745, 18.021], [0.141, 0.158, 14.95], [3.871, 1.415, 15.007], [0.848, 4.052, 15.01], [-2.155, 6.654, 15.084], [7.587, 2.739, 14.967], [4.657, 5.33, 15.0], [1.63, 7.892, 14.961], [1.637, 1.911, 13.646], [5.337, 3.152, 13.625], [2.407, 5.72, 13.642], [-0.648, 8.369, 13.705], [-1.434, 4.482, 13.712], [6.176, 7.1, 13.71], [8.404, 0.542, 13.718], [-0.664, 2.31, 12.348], [3.132, 3.602, 12.217], [0.108, 6.194, 12.345], [-2.882, 8.854, 12.343], [6.889, 4.936, 12.335], [3.904, 7.531, 12.351], [6.153, 0.972, 12.333], [0.0, 0.0, 9.678], [3.775, 1.308, 9.678], [0.755, 3.923, 9.678], [-2.265, 6.538, 9.678], [7.55, 2.615, 9.678], [4.53, 5.231, 9.678], [1.51, 7.846, 9.678], [1.51, 1.744, 8.368], [5.285, 3.051, 8.368], [2.265, 5.667, 8.368], [-0.755, 8.282, 8.368], [-1.51, 4.359, 8.368], [6.04, 6.974, 8.368], [8.305, 0.436, 8.368], [-0.755, 2.18, 7.0], [3.02, 3.487, 7.0], [0.0, 6.102, 7.0], [-3.02, 8.718, 7.0], [6.795, 4.795, 7.0], [3.775, 7.41, 7.0], [6.04, 0.872, 7.0]]}, "structure_after_dft": {"cell_A": [[10.57, 0.0, 0.0], [-5.285, 9.154, 0.0], [0.0, 0.0, 27.516]], "symbols": ["Pt", "S", "S", "Pt", "S", "S", "Pt", "S", "S", "Pt", "S", "S", "Pt", "S", "S", "Pt", "S", "S", "Pt", "S", "S", "Pt", "S", "S", "Pt", "S", "S", "Te", "Te", "Te", "Te", "Te", "Te", "Te", "Ir", "Ir", "Ir", "Ir", "Ir", "Ir", "Ir", "Te", "Te", "Te", "Te", "Te", "Te", "Te", "Te", "Te", "Te", "Te", "Te", "Te", "Te", "Ir", "Ir", "Ir", "Ir", "Ir", "Ir", "Ir", "Te", "Te", "Te", "Te", "Te", "Te", "Te"], "positions_A": [[6.738, 1.616, 19.306], [6.742, 3.671, 20.535], [8.516, 2.605, 18.054], [4.966, 4.66, 19.291], [4.974, 6.69, 20.544], [6.716, 5.662, 18.013], [3.199, 7.703, 19.314], [3.209, 9.745, 20.561], [4.955, 8.714, 18.075], [10.265, 1.598, 19.312], [10.244, 3.644, 20.53], [12.029, 2.601, 18.049], [8.497, 4.659, 19.255], [8.503, 6.685, 20.502], [10.268, 5.67, 18.0], [6.738, 7.698, 19.274], [6.758, 9.718, 20.545], [8.488, 8.731, 18.016], [13.789, 1.598, 19.293], [13.772, 3.634, 20.548], [15.547, 2.628, 18.045], [12.011, 4.647, 19.282], [11.987, 6.675, 20.533], [13.766, 5.676, 18.051], [10.255, 7.705, 19.259], [10.267, 9.73, 20.538], [12.027, 8.75, 18.058], [0.022, 0.034, 14.898], [3.782, 1.322, 14.96], [0.751, 3.932, 14.964], [-2.254, 6.553, 15.005], [7.508, 2.62, 14.931], [4.551, 5.226, 14.952], [1.529, 7.81, 14.933], [1.529, 1.779, 13.645], [5.264, 3.056, 13.622], [2.288, 5.639, 13.651], [-0.741, 8.284, 13.688], [-1.526, 4.368, 13.695], [6.061, 6.987, 13.682], [8.3, 0.436, 13.675], [-0.76, 2.198, 12.305], [3.023, 3.489, 12.234], [-0.001, 6.094, 12.313], [-2.992, 8.729, 12.303], [6.794, 4.815, 12.293], [3.787, 7.407, 12.302], [6.041, 0.871, 12.288], [0.0, 0.0, 9.673], [3.775, 1.308, 9.673], [0.755, 3.923, 9.673], [-2.265, 6.538, 9.673], [7.55, 2.615, 9.673], [4.53, 5.231, 9.673], [1.51, 7.846, 9.673], [1.51, 1.744, 8.333], [5.285, 3.051, 8.333], [2.265, 5.667, 8.333], [-0.755, 8.282, 8.333], [-1.51, 4.359, 8.333], [6.04, 6.974, 8.333], [8.305, 0.436, 8.333], [-0.755, 2.18, 6.986], [3.02, 3.487, 6.986], [0.0, 6.102, 6.986], [-3.02, 8.718, 6.986], [6.795, 4.795, 6.986], [3.775, 7.41, 6.986], [6.04, 0.872, 6.986]]}}, {"contact_thickness": "2 layers", "contact_strains": [-0.0085, -0.0085], "area_A2": 172.01, "weight": 0.612, "values": {"electron_barrier_eV": 0.865, "hole_barrier_eV": 1.785, "work_function_of_slab_underside_eV": 5.149, "work_function_of_bare_top_face_eV": 5.001, "vacuum_level_change_on_adding_sheet_eV": 0.171, "rigid_work_of_separation_J_per_m2": 0.328, "spacing_between_outer_planes_A": 3.139}, "largest_force_eV_per_A": 0.032, "structure_from_learned_potential": {"cell_A": [[14.093, 0.0, 0.0], [-7.047, 12.205, 0.0], [0.0, 0.0, 27.936]], "symbols": ["Pt", "S", "S", "Pt", "S", "S", "Pt", "S", "S", "Pt", "S", "S", "Pt", "S", "S", "Pt", "S", "S", "Pt", "S", "S", "Pt", "S", "S", "Pt", "S", "S", "Pt", "S", "S", "Pt", "S", "S", "Pt", "S", "S", "Pt", "S", "S", "Pt", "S", "S", "Pt", "S", "S", "Pt", "S", "S", "Te", "Te", "Te", "Te", "Te", "Te", "Te", "Te", "Te", "Te", "Te", "Te", "Te", "Ir", "Ir", "Ir", "Ir", "Ir", "Ir", "Ir", "Ir", "Ir", "Ir", "Ir", "Ir", "Ir", "Te", "Te", "Te", "Te", "Te", "Te", "Te", "Te", "Te", "Te", "Te", "Te", "Te", "Te", "Te", "Te", "Te", "Te", "Te", "Te", "Te", "Te", "Te", "Te", "Te", "Te", "Ir", "Ir", "Ir", "Ir", "Ir", "Ir", "Ir", "Ir", "Ir", "Ir", "Ir", "Ir", "Ir", "Te", "Te", "Te", "Te", "Te", "Te", "Te", "Te", "Te", "Te", "Te", "Te", "Te"], "positions_A": [[6.48, 4.262, 19.672], [6.499, 6.297, 20.936], [8.23, 5.266, 18.428], [4.75, 7.334, 19.674], [4.756, 9.394, 20.907], [6.534, 8.313, 18.431], [2.987, 10.391, 19.647], [2.989, 12.442, 20.871], [4.748, 11.365, 18.355], [1.198, 13.423, 19.64], [1.212, 15.451, 20.9], [2.941, 14.425, 18.36], [10.02, 4.252, 19.618], [10.054, 6.264, 20.908], [11.765, 5.287, 18.353], [8.275, 7.296, 19.677], [8.267, 9.35, 20.904], [10.039, 8.295, 18.434], [6.516, 10.368, 19.62], [6.501, 12.425, 20.827], [8.293, 11.356, 18.361], [4.741, 13.422, 19.567], [4.759, 15.444, 20.827], [6.502, 14.436, 18.295], [13.551, 4.262, 19.566], [13.576, 6.271, 20.871], [15.317, 5.322, 18.357], [11.803, 7.297, 19.647], [11.797, 9.332, 20.911], [13.555, 8.344, 18.396], [10.032, 10.348, 19.643], [9.986, 12.394, 20.871], [11.791, 11.371, 18.396], [8.262, 13.416, 19.566], [8.246, 15.442, 20.824], [10.038, 14.451, 18.35], [17.064, 4.275, 19.613], [17.07, 6.302, 20.899], [18.836, 5.32, 18.424], [15.323, 7.33, 19.64], [15.322, 9.368, 20.91], [17.096, 8.368, 18.432], [13.549, 10.367, 19.655], [13.527, 12.405, 20.908], [15.299, 11.387, 18.395], [11.763, 13.412, 19.643], [11.739, 15.446, 20.902], [13.507, 14.44, 18.428], [-0.106, 0.076, 15.394], [3.878, 0.714, 15.245], [1.122, 3.652, 15.391], [-1.427, 6.782, 15.252], [-4.575, 9.52, 15.446], [7.816, 2.081, 15.448], [5.06, 4.464, 15.254], [2.236, 7.265, 15.45], [-0.523, 10.356, 15.28], [11.501, 2.922, 15.396], [8.826, 5.927, 15.257], [5.68, 8.467, 15.249], [3.02, 11.357, 15.247], [1.667, 1.483, 13.963], [5.694, 2.2, 13.914], [2.833, 5.128, 13.996], [0.394, 8.238, 13.877], [-2.807, 10.616, 13.868], [9.37, 3.664, 14.0], [6.521, 6.288, 13.944], [3.403, 9.044, 13.915], [0.847, 12.205, 13.872], [-0.992, 4.48, 13.969], [-3.626, 7.606, 13.922], [7.372, 10.063, 13.998], [11.841, 0.679, 13.967], [-0.528, 2.219, 12.609], [3.42, 2.958, 12.609], [0.75, 5.924, 12.545], [-1.82, 8.693, 12.407], [-4.996, 11.466, 12.534], [7.125, 4.077, 12.58], [4.305, 6.868, 12.573], [1.556, 10.057, 12.403], [5.739, 0.101, 12.397], [10.954, 5.265, 12.613], [8.135, 7.916, 12.577], [5.193, 10.635, 12.606], [9.724, 1.471, 12.542], [0.0, 0.0, 9.812], [3.794, 0.939, 9.812], [1.084, 3.755, 9.812], [-1.626, 6.572, 9.812], [-4.336, 9.388, 9.812], [7.589, 1.878, 9.812], [4.878, 4.694, 9.812], [2.168, 7.511, 9.812], [-0.542, 10.327, 9.812], [11.383, 2.816, 9.812], [8.673, 5.633, 9.812], [5.962, 8.45, 9.812], [3.252, 11.266, 9.812], [1.626, 1.565, 8.445], [5.42, 2.504, 8.445], [2.71, 5.32, 8.445], [0.0, 8.137, 8.445], [-2.71, 10.953, 8.445], [9.215, 3.442, 8.445], [6.504, 6.259, 8.445], [3.794, 9.076, 8.445], [1.084, 11.892, 8.445], [-1.084, 4.381, 8.445], [-3.794, 7.198, 8.445], [7.589, 10.014, 8.445], [11.925, 0.626, 8.445], [-0.542, 2.191, 7.0], [3.252, 3.13, 7.0], [0.542, 5.946, 7.0], [-2.168, 8.763, 7.0], [-4.878, 11.579, 7.0], [7.047, 4.068, 7.0], [4.336, 6.885, 7.0], [1.626, 9.701, 7.0], [5.962, 0.313, 7.0], [10.841, 5.007, 7.0], [8.131, 7.824, 7.0], [5.42, 10.64, 7.0], [9.757, 1.252, 7.0]]}, "structure_after_dft": {"cell_A": [[14.093, 0.0, 0.0], [-7.047, 12.205, 0.0], [0.0, 0.0, 27.936]], "symbols": ["Pt", "S", "S", "Pt", "S", "S", "Pt", "S", "S", "Pt", "S", "S", "Pt", "S", "S", "Pt", "S", "S", "Pt", "S", "S", "Pt", "S", "S", "Pt", "S", "S", "Pt", "S", "S", "Pt", "S", "S", "Pt", "S", "S", "Pt", "S", "S", "Pt", "S", "S", "Pt", "S", "S", "Pt", "S", "S", "Te", "Te", "Te", "Te", "Te", "Te", "Te", "Te", "Te", "Te", "Te", "Te", "Te", "Ir", "Ir", "Ir", "Ir", "Ir", "Ir", "Ir", "Ir", "Ir", "Ir", "Ir", "Ir", "Ir", "Te", "Te", "Te", "Te", "Te", "Te", "Te", "Te", "Te", "Te", "Te", "Te", "Te", "Te", "Te", "Te", "Te", "Te", "Te", "Te", "Te", "Te", "Te", "Te", "Te", "Te", "Ir", "Ir", "Ir", "Ir", "Ir", "Ir", "Ir", "Ir", "Ir", "Ir", "Ir", "Ir", "Ir", "Te", "Te", "Te", "Te", "Te", "Te", "Te", "Te", "Te", "Te", "Te", "Te", "Te"], "positions_A": [[6.482, 4.259, 19.752], [6.499, 6.295, 21.01], [8.222, 5.267, 18.501], [4.747, 7.328, 19.75], [4.756, 9.4, 20.958], [6.532, 8.299, 18.5], [2.985, 10.385, 19.694], [2.995, 12.436, 20.91], [4.746, 11.355, 18.394], [1.199, 13.418, 19.692], [1.222, 15.439, 20.956], [2.934, 14.423, 18.401], [10.021, 4.248, 19.669], [10.064, 6.253, 20.961], [11.76, 5.284, 18.395], [8.273, 7.296, 19.755], [8.267, 9.358, 20.956], [10.033, 8.284, 18.487], [6.513, 10.366, 19.667], [6.503, 12.424, 20.855], [8.293, 11.344, 18.4], [4.74, 13.417, 19.598], [4.762, 15.433, 20.856], [6.5, 14.43, 18.322], [13.55, 4.257, 19.596], [13.575, 6.258, 20.908], [15.322, 5.319, 18.396], [11.802, 7.293, 19.696], [11.799, 9.325, 20.957], [13.556, 8.337, 18.444], [10.029, 10.346, 19.692], [9.982, 12.392, 20.907], [11.79, 11.365, 18.444], [8.26, 13.413, 19.596], [8.24, 15.436, 20.852], [10.044, 14.447, 18.39], [17.062, 4.268, 19.662], [17.059, 6.291, 20.951], [18.845, 5.319, 18.495], [15.321, 7.323, 19.688], [15.321, 9.364, 20.955], [17.104, 8.358, 18.481], [13.548, 10.362, 19.703], [13.524, 12.396, 20.956], [15.296, 11.384, 18.444], [11.763, 13.409, 19.692], [11.729, 15.435, 20.956], [13.507, 14.446, 18.483], [-0.092, 0.023, 15.33], [3.866, 0.738, 15.234], [1.122, 3.674, 15.339], [-1.475, 6.744, 15.237], [-4.56, 9.479, 15.397], [7.775, 2.038, 15.398], [5.028, 4.488, 15.236], [2.217, 7.281, 15.398], [-0.539, 10.335, 15.267], [11.444, 2.898, 15.332], [8.783, 5.87, 15.235], [5.711, 8.434, 15.232], [3.039, 11.318, 15.232], [1.664, 1.502, 13.973], [5.64, 2.236, 13.883], [2.821, 5.153, 13.957], [0.315, 8.207, 13.857], [-2.807, 10.66, 13.855], [9.311, 3.627, 13.954], [6.507, 6.263, 13.908], [3.455, 9.032, 13.882], [0.875, 12.136, 13.853], [-1.031, 4.456, 13.976], [-3.663, 7.526, 13.888], [7.39, 10.015, 13.954], [11.845, 0.641, 13.969], [-0.54, 2.199, 12.607], [3.389, 2.976, 12.573], [0.701, 5.908, 12.546], [-1.873, 8.693, 12.402], [-4.992, 11.476, 12.546], [7.096, 4.055, 12.533], [4.298, 6.859, 12.535], [1.548, 9.998, 12.399], [5.754, 0.104, 12.398], [10.918, 5.207, 12.579], [8.127, 7.88, 12.537], [5.219, 10.614, 12.574], [9.72, 1.416, 12.543], [0.0, 0.0, 9.773], [3.794, 0.939, 9.773], [1.084, 3.755, 9.773], [-1.626, 6.572, 9.773], [-4.336, 9.388, 9.773], [7.589, 1.878, 9.773], [4.878, 4.694, 9.773], [2.168, 7.511, 9.773], [-0.542, 10.327, 9.773], [11.383, 2.816, 9.773], [8.673, 5.633, 9.773], [5.962, 8.45, 9.773], [3.252, 11.266, 9.773], [1.626, 1.565, 8.41], [5.42, 2.504, 8.41], [2.71, 5.32, 8.41], [0.0, 8.137, 8.41], [-2.71, 10.953, 8.41], [9.215, 3.442, 8.41], [6.504, 6.259, 8.41], [3.794, 9.076, 8.41], [1.084, 11.892, 8.41], [-1.084, 4.381, 8.41], [-3.794, 7.198, 8.41], [7.589, 10.014, 8.41], [11.925, 0.626, 8.41], [-0.542, 2.191, 6.974], [3.252, 3.13, 6.974], [0.542, 5.946, 6.974], [-2.168, 8.763, 6.974], [-4.878, 11.579, 6.974], [7.047, 4.068, 6.974], [4.336, 6.885, 6.974], [1.626, 9.701, 6.974], [5.962, 0.313, 6.974], [10.841, 5.007, 6.974], [8.131, 7.824, 6.974], [5.42, 10.64, 6.974], [9.757, 1.252, 6.974]]}}], "notes_on_the_results": {"notes": ["in the second cell, the contact's top layer has distorted, by up to 0.35 Å, as in a charge density wave that fits this cell or by the sheet's pull, while the slab's bottom was held flat, so the barriers include any change that this makes in the contact"]}, "run_times": ["starting structure from the learned potential PET-MAD, 2 runs (69 to 126 atoms): 23 to 112 s each on 16 vCPUs (Intel Xeon).", "r²SCAN+rVV10 relaxation in our DFT code (69 atoms): 1,002 s on 16 vCPUs (Intel Xeon).", "r²SCAN+rVV10 single point in our DFT code, 2 runs (69 to 126 atoms): 96 to 225 s each on 60 vCPUs (AMD EPYC).", "r²SCAN+rVV10 single points on the whole and its two parts in our DFT code (69 atoms): 212 s on 16 vCPUs (AMD EPYC).", "r²SCAN+rVV10 relaxation in our DFT code (126 atoms): 1,528 s on 60 vCPUs (Intel Xeon).", "r²SCAN+rVV10 single points on the whole and its two parts in our DFT code (126 atoms): 270 s on 60 vCPUs (AMD EPYC).", "single point in r²SCAN+rVV10, in our DFT code, 2 runs (42 to 78 atoms): 120 to 259 s each on 16 vCPUs (Intel Xeon)."]}